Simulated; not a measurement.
{"formula": "BaAsS3", "space_group": "Pna2_1", "property": "relaxed structure and formation energy", "method": {"name": "r²SCAN+rVV10", "program": "dft"}, "notes": ["A learned potential took the relaxation's first steps, and DFT finished it. No distortion of lower symmetry was looked for, except any that an order of spins or orbitals brings, so the crystal may be unstable against one.", "The hull is built from a list of measured and predicted phases of these elements, in the same method. Most of those were relaxed by a learned potential and then loosely by DFT, which in a few left the potential's cell as it was.", "A label such as S1 counts that element's sites, in the structure's order.", "The formation energy is relative to bcc Ba, grey As and orthorhombic S₈."], "caution": "Some of these results are doubtful; see the notes after them.", "values": {"formation_energy_eV_per_atom": -1.082, "energy_above_hull_meV_per_atom": 100, "cohesive_energy_eV_per_atom": 3.99, "band_gap_eV": 0.0, "states_at_fermi_level_per_eV_per_atom": 0.16, "unenhanced_sommerfeld_coefficient_mJ_per_K2_per_mol_of_atoms": 0.38, "density_g_per_cm3": 3.9, "volume_Å3_per_atom": 26.26, "magnetic_order": "none", "dimensions_of_bonding": 3, "is_polar": true, "nearest_neighbours_Å": {"As–S": 2.17, "Ba–S": 3.19}, "neighbours": {"Ba": "9 S at 3.19 to 3.58 Å", "As": "3 S (1 at 2.17, 1 at 2.18 and 1 at 2.24 Å) [AsS₃ trigonal pyramid]", "S1": "1 As at 2.24 Å and 3 Ba (1 at 3.36, 1 at 3.41 and 1 at 3.58 Å)", "S2": "1 As at 2.17 Å and 3 Ba (1 at 3.19, 1 at 3.22 and 1 at 3.31 Å)", "S3": "1 As at 2.18 Å and 3 Ba (1 at 3.23, 1 at 3.24 and 1 at 3.31 Å)"}, "shortest_distances_of_other_pairs_Å": {"Ba–As": 3.76}, "lowest_mixture_of_other_formulas": [{"formula": "Ba3As2S8", "space_group": "P2_1/c", "share_of_atoms": 0.65, "formation_energy_eV_per_atom": -1.333, "structure_is_by_analogy": true}, {"formula": "BaAs2S4", "space_group": "P2_1/c", "share_of_atoms": 0.35, "formation_energy_eV_per_atom": -0.904, "structure_is_by_analogy": true}], "energy_above_that_mixture_meV_per_atom": 100}, "structure": {"cell": {"a": 8.275, "b": 6.784, "c": 9.355}, "sites": [["Ba", "4a", 0.0848, 0.0446, 0], ["As", "4a", 0.0898, 0.5404, 0.2193], ["S", "4a", 0.0178, 0.4429, 0.5], ["S", "4a", 0.1954, 0.8203, 0.2829], ["S", "4a", 0.215, 0.8252, 0.7149]], "relaxed_in": "r²SCAN+rVV10", "before_relaxation": {"source": "a calculated one from the Alexandria database", "space_group": "Pna2_1", "cell": {"a": 8.62, "b": 6.912, "c": 9.362}, "sites": [["Ba", "4a", 0.0902, 0.0538, 0], ["As", "4a", 0.0915, 0.5411, 0.2201], ["S", "4a", 0.0188, 0.4512, 0.5006], ["S", "4a", 0.1882, 0.8227, 0.2829], ["S", "4a", 0.2148, 0.8342, 0.7147]]}}, "notes_on_the_results": {"notes": ["The states at the Fermi level are averaged over about 0.1 eV. Its bands overlap so little that this average may be what gives it most of them, so they and the Sommerfeld coefficient are only rough.", "Through its 9 S, Ba shares faces with 2 Ba, edges with 2 Ba and 3 As, and corners with 8 Ba and 3 As. Through its 3 S, As shares edges with 3 Ba, and corners with 3 Ba.", "Another structure of this formula, one built by analogy with a form of BaPS₃, in space group P2_1/c, lies 95 meV per atom below the crystal. That structure has a formation energy of −1.177 eV per atom and 27.2 Å³ per atom, and is listed with 20 atoms in its primitive cell. On its own mesh of k-points, that structure's gap is 2.6 eV in r²SCAN+rVV10.", "No moments survive from a start with parallel spins.", "It has no gap, as the valence and conduction bands overlap, by at least 0.06 eV.", "Its bands, in r²SCAN+rVV10, touch or overlap only slightly, and that functional can close a real gap."], "on_the_method": {"known_error": "On compounds with a large volume per atom in our tests, it missed measured formation enthalpies by 0.06 eV per atom and volumes by 1.7% on average. Its competing phases and elements may have used any of our builds. Put on one zero, their energies agreed within 0.13 meV per atom in nine of ten, but about one magnetic run in fifty ended in another state."}}, "run_times": {"relaxation_and_ground_state": ["The learned potential PET-MAD, first guess at the structure, which DFT may not use (20 atoms): 10 s on 4 vCPUs (AMD EPYC).", "r²SCAN+rVV10 single point, 4 runs (20 atoms): from 10 s (72 k-points, light settings) to 25 s (180 k-points) on 16 vCPUs (AMD EPYC), summing to 65 s.", "r²SCAN+rVV10 relaxation (20 atoms, 72 k-points, 8 steps): 36 s on 16 vCPUs (AMD EPYC).", "r²SCAN+rVV10 single point with band energies, 3 runs (20 atoms, 96 k-points): from 13 s (bands at 10 k-points) to 35 s (bands at 114 k-points) on 16 vCPUs (AMD EPYC), summing to 65 s.", "Together these used 45 vCPU-minutes."]}}